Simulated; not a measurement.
{"material": "amorphous SiO₂/largely crystalline HfO₂ with an oxide layer of 75% Al and 25% Gd", "family": "dipole layers between amorphous silica and largely crystalline hafnia", "design": {"dopant": "Al", "codopant": "Gd", "share": 25}, "added_cations_1e14_per_cm2": {"Al": 5.44, "Gd": 1.81}, "method": "Learned potentials made this structure. NEP89 quenched the two films, and PET-MAD relaxed them, and then, with every mass set to 25 u, melted the middle of the stack at 5000 K, held it at 3200 K for 4.5 ps, cooled it to 1400 K in 9 ps and then to 100 K, and relaxed it. r²SCAN in VASP at 420 eV (PAW, Γ point, dipole correction) then relaxed it for up to 12 steps, towards 0.12 eV/Å. Atoms tagged 0 stayed where the potentials put them, and those tagged 2 moved as one body. A threshold shift is the vacuum step of a blank, which is the same stack with a layer of HfO₂, less this stack's. The learned potential is poor for open 4f shells, so it melted Y in place of Gd, and only the DFT relaxation tells the two apart. There Gd is trivalent, with its 4f electrons held in the core, so their levels are left out of the gap. Our DFT code has no PAW file of Eu, Gd or Yb with 4f in the core, so VASP calculated these cells. The undoped ones are our DFT code's.", "check_against_measurements": "This method missed its check: for six elements, differences between mean shifts were 0.32 V off, where 0.25 was allowed and predicting no change gives 0.44. That supports a large change's direction, and not its size. The other quantities are unchecked. Measured with Al alone, in other stacks: +40 mV for each 10¹⁴/cm² (Suarez-Segovia et al., IEEE Electron Device Letters), and +0.12 V for 0.56 nm of its oxide (Zheng et al., IEEE Transactions on Electron Devices, 2022). Measured with Gd alone, in other stacks: about −0.35 V from a cap of unknown dose, though +0.11 V without the gate's silicon overlayer (Caraveo-Frescas et al., Applied Physics Letters, 2012).", "limits": "There is no silicon channel, gate metal or fixed charge, and the layer was put at the interface by hand. The potentials have no explicit long-range electrostatics. PET-MAD's energies favour large dipoles more than r²SCAN's do, so it probably exaggerates differences between layers. The slab's free faces can set its gap. The melt's height is fixed by an assumed volume for each oxide, which the added thickness mostly repeats.", "note": "This is one small glass. Its step scatters from glass to glass by 0.6 to 1.2 V, depending on the layer, so only the mean of many is a prediction. A state's shares are of its weight inside VASP's PAW spheres, and another division would give other shares.", "zero_of_the_shifts": "The blank only adds HfO₂ to HfO₂, which should shift nothing, yet its vacuum step lies 0.26 ± 0.05 V from that of the stack with no layer, for an unknown cause. So the zero of these shifts is unsure by about that much, and those from the blank were mostly more negative than the measured ones. This layer's mean shift is negative from the blank and positive from the stack with no layer, so the calculation doesn't show which way it moves a threshold.", "threshold_shift_of_all_cells_V": {"mean": -0.094, "standard_error": 0.076, "cells": 127, "mean_from_the_stack_with_no_layer": 0.171}, "r2SCAN": {"vacuum_step_hafnia_less_silica_eV": -0.717, "slab_gap_eV": 3.947, "highest_filled_state_shares": {"O": 0.94, "Si": 0.0, "Hf": 0.06, "Gd": 0.0, "Al": 0.0}, "lowest_empty_state_shares": {"O": 0.19, "Si": 0.0, "Hf": 0.8, "Gd": 0.0, "Al": 0.0}, "threshold_shift_V": -0.251, "largest_force_left_eV_per_angstrom": 0.094, "dopants": {"Al": {"effective_coordination_number": 4.35, "oxygen_bond_angstrom": 1.796, "share_of_its_oxygens_on_Si": 0.35, "share_of_its_oxygens_on_Hf": 0.73}, "Gd": {"effective_coordination_number": 4.63, "oxygen_bond_angstrom": 2.272, "share_of_its_oxygens_on_Si": 0.44, "share_of_its_oxygens_on_Hf": 0.56}}, "Si_O_Si_bridges": 44, "oxygens_on_one_Si": 9, "O_O_bonds": 0}, "structure_from_the_learned_potentials": {"cell_angstrom": [10.5, 10.5, 29.0], "elements": "O O O Si O O Si O O Si Si Si O O Si Si O Si O Si O Si Si Si O O Si O Si O O O Si Si O O Si O O Si O O Si O O O O O O O O O O Si O Si Si O O Si O O O O O O O O Si O O O O Hf Hf O O O O O O O O Hf Hf O O Hf O O O Hf O O O O Hf Hf O O O O Hf O Hf O O O Hf O Hf Hf O O O O O Hf Hf Hf O O O Hf Hf O O Hf O Hf O O O Hf O Hf O O O O Hf O Hf O Gd Al O O O O Al Al Al O O O O Al O O O O Al Gd", "tags": "01101111001111000100001000001101110101111011110100001100111001111000101021211221222121121211111111222211122221221211122112212211122222112112221111111111111111111111", "positions_angstrom": [[9.99, 1.163, 5.505], [6.669, 1.485, 10.805], [4.949, 8.383, 13.087], [6.334, 0.602, 7.295], [10.139, 8.618, 9.514], [7.525, 4.695, 12.483], [7.081, 2.936, 11.538], [3.367, 9.957, 9.912], [8.33, 4.993, 7.998], [7.31, 4.896, 9.262], [0.187, 1.99, 9.48], [4.456, 8.78, 9.956], [8.116, 9.689, 11.011], [10.413, 3.277, 10.441], [10.016, 8.405, 7.886], [2.273, 7.023, 7.115], [2.165, 5.665, 6.217], [7.865, 6.044, 11.624], [5.89, 4.426, 8.581], [10.462, 2.546, 6.294], [2.137, 4.033, 8.286], [7.879, 7.685, 6.072], [4.015, 3.33, 11.492], [8.198, 4.75, 6.381], [9.816, 9.944, 7.385], [5.176, 10.099, 6.743], [4.969, 8.501, 6.965], [7.59, 0.715, 6.276], [7.717, 0.934, 13.925], [7.005, 6.152, 10.215], [8.616, 7.689, 7.509], [5.569, 3.391, 12.057], [0.037, 4.71, 11.262], [9.745, 9.749, 10.627], [2.608, 6.528, 8.64], [7.726, 3.625, 10.204], [9.007, 10.452, 6.06], [0.053, 4.598, 12.87], [3.723, 4.457, 10.335], [6.946, 0.061, 10.245], [2.178, 0.347, 12.176], [3.49, 7.952, 6.52], [3.659, 7.54, 12.452], [0.019, 9.507, 12.015], [9.741, 0.76, 10.019], [3.096, 3.428, 12.787], [8.546, 9.016, 5.308], [9.357, 5.817, 10.995], [6.987, 0.029, 8.66], [0.841, 7.789, 7.164], [8.214, 6.169, 5.538], [1.482, 3.083, 5.934], [4.008, 7.559, 10.862], [1.376, 9.632, 12.939], [6.249, 7.796, 6.227], [5.566, 3.624, 7.182], [2.496, 5.11, 9.485], [7.526, 7.379, 12.441], [1.663, 1.385, 9.714], [2.477, 4.132, 6.702], [10.492, 2.224, 7.877], [7.856, 2.189, 12.827], [5.783, 9.456, 10.77], [3.912, 1.847, 10.841], [8.448, 7.518, 17.26], [5.664, 2.043, 7.495], [4.088, 3.887, 6.554], [4.992, 8.235, 8.554], [2.752, 0.754, 10.711], [6.736, 4.058, 6.134], [1.339, 5.38, 10.569], [9.41, 3.754, 5.951], [3.578, 0.424, 21.678], [8.676, 0.606, 19.448], [2.166, 5.681, 22.163], [9.973, 7.392, 14.58], [0.061, 5.005, 16.622], [8.787, 2.182, 23.643], [8.788, 9.178, 23.644], [2.437, 5.825, 19.991], [1.051, 0.431, 21.878], [6.302, 3.932, 21.878], [0.729, 9.182, 23.69], [4.455, 6.208, 16.49], [10.082, 0.43, 23.27], [8.965, 0.168, 14.51], [1.806, 5.082, 14.969], [2.167, 9.18, 22.163], [6.214, 7.469, 19.174], [8.788, 5.682, 23.645], [8.175, 5.34, 15.177], [6.738, 3.814, 18.733], [7.45, 2.194, 19.936], [3.558, 10.453, 15.077], [7.91, 5.435, 19.703], [2.053, 9.11, 19.94], [4.588, 6.731, 19.869], [3.87, 1.422, 16.649], [8.83, 7.425, 21.686], [3.537, 9.178, 23.636], [8.83, 0.426, 21.687], [0.728, 2.182, 23.691], [9.956, 4.699, 18.496], [3.598, 1.983, 18.56], [1.632, 7.547, 18.772], [6.303, 0.433, 21.878], [3.577, 3.928, 21.68], [1.049, 3.931, 21.875], [4.83, 7.431, 23.265], [6.252, 5.381, 17.159], [7.418, 9.182, 22.171], [2.165, 2.182, 22.163], [8.0, 9.293, 19.986], [5.976, 2.181, 23.691], [5.881, 2.519, 17.383], [3.202, 4.892, 17.433], [10.314, 6.667, 19.073], [4.83, 0.43, 23.263], [10.082, 3.93, 23.269], [10.228, 5.53, 14.644], [1.961, 2.306, 20.212], [1.052, 7.43, 21.877], [6.303, 7.432, 21.88], [3.028, 3.842, 19.362], [4.83, 3.93, 23.264], [5.977, 5.68, 23.692], [8.223, 0.417, 17.529], [5.124, 9.21, 15.057], [2.579, 10.488, 17.36], [7.417, 2.182, 22.17], [3.535, 2.179, 23.634], [3.537, 5.682, 23.635], [0.73, 5.68, 23.69], [10.082, 7.43, 23.269], [5.652, 0.025, 16.475], [8.208, 7.414, 19.278], [3.579, 7.426, 21.678], [3.644, 7.34, 18.25], [0.094, 0.596, 19.02], [8.827, 3.929, 21.687], [7.417, 5.682, 22.172], [5.977, 9.183, 23.691], [2.026, 0.568, 19.242], [1.187, 3.755, 18.376], [9.721, 9.073, 15.817], [1.788, 4.17, 16.569], [2.283, 8.316, 12.719], [4.976, 4.794, 19.517], [3.571, 7.972, 15.674], [8.494, 3.606, 17.849], [3.152, 4.738, 13.912], [6.906, 1.22, 16.755], [2.332, 9.32, 15.92], [1.112, 9.686, 14.561], [1.115, 8.402, 17.024], [2.558, 2.676, 16.005], [7.045, 1.891, 15.099], [6.572, 8.807, 12.356], [6.636, 10.194, 13.522], [6.093, 7.486, 15.68], [3.582, 6.064, 12.912], [4.626, 4.84, 14.967], [7.397, 6.473, 16.312], [6.624, 4.037, 14.392]]}, "structure_after_r2SCAN": {"cell_angstrom": [10.5, 10.5, 29.0], "elements": "O O O Si O O Si O O Si Si Si O O Si Si O Si O Si O Si Si Si O O Si O Si O O O Si Si O O Si O O Si O O Si O O O O O O O O O O Si O Si Si O O Si O O O O O O O O Si O O O O Hf Hf O O O O O O O O Hf Hf O O Hf O O O Hf O O O O Hf Hf O O O O Hf O Hf O O O Hf O Hf Hf O O O O O Hf Hf Hf O O O Hf Hf O O Hf O Hf O O O Hf O Hf O O O O Hf O Hf O Gd Al O O O O Al Al Al O O O O Al O O O O Al Gd", "tags": "01101111001111000100001000001101110101111011110100001100111001111000101021211221222121121211111111222211122221221211122112212211122222112112221111111111111111111111", "positions_angstrom": [[9.99, 1.163, 5.505], [6.731, 1.505, 10.807], [5.113, 8.37, 13.027], [6.334, 0.602, 7.295], [10.141, 8.604, 9.51], [7.591, 4.66, 12.468], [7.152, 2.982, 11.538], [3.427, 9.988, 9.846], [8.33, 4.993, 7.998], [7.31, 4.896, 9.262], [0.213, 1.987, 9.473], [4.502, 8.806, 9.951], [8.155, 9.688, 11.018], [10.454, 3.264, 10.439], [10.016, 8.405, 7.886], [2.273, 7.023, 7.115], [2.165, 5.665, 6.217], [7.943, 6.02, 11.623], [5.89, 4.426, 8.581], [10.462, 2.546, 6.294], [2.137, 4.033, 8.286], [7.879, 7.685, 6.072], [4.093, 3.343, 11.431], [8.198, 4.75, 6.381], [9.816, 9.944, 7.385], [5.176, 10.099, 6.743], [4.969, 8.501, 6.965], [7.59, 0.715, 6.276], [7.899, 0.927, 13.813], [7.041, 6.144, 10.237], [8.616, 7.689, 7.509], [5.626, 3.406, 11.999], [0.099, 4.691, 11.259], [9.793, 9.741, 10.628], [2.608, 6.528, 8.64], [7.773, 3.627, 10.169], [9.007, 10.452, 6.06], [0.142, 4.597, 12.864], [3.784, 4.477, 10.287], [6.984, 0.087, 10.242], [2.27, 0.376, 12.1], [3.49, 7.952, 6.52], [3.789, 7.552, 12.436], [0.132, 9.497, 11.973], [9.78, 0.748, 10.016], [3.159, 3.428, 12.718], [8.546, 9.016, 5.308], [9.42, 5.789, 10.974], [6.987, 0.029, 8.66], [0.841, 7.789, 7.164], [8.214, 6.169, 5.538], [1.482, 3.083, 5.934], [4.052, 7.581, 10.835], [1.5, 9.663, 12.88], [6.249, 7.796, 6.227], [5.566, 3.624, 7.182], [2.531, 5.111, 9.476], [7.671, 7.373, 12.427], [1.697, 1.391, 9.66], [2.477, 4.132, 6.702], [10.492, 2.224, 7.877], [7.997, 2.188, 12.746], [5.836, 9.469, 10.754], [3.978, 1.878, 10.74], [8.721, 7.586, 17.128], [5.664, 2.043, 7.495], [4.088, 3.887, 6.554], [4.992, 8.235, 8.554], [2.819, 0.788, 10.633], [6.736, 4.058, 6.134], [1.398, 5.365, 10.58], [9.41, 3.754, 5.951], [3.908, 0.469, 21.444], [8.956, 0.647, 19.26], [2.496, 5.726, 21.929], [10.216, 7.515, 14.482], [0.284, 5.111, 16.528], [9.116, 2.227, 23.409], [9.118, 9.223, 23.41], [2.75, 5.856, 19.803], [1.38, 0.476, 21.644], [6.632, 3.977, 21.644], [1.058, 9.227, 23.456], [4.686, 6.274, 16.331], [10.412, 0.475, 23.036], [9.179, 0.17, 14.318], [2.017, 5.196, 14.881], [2.496, 9.225, 21.93], [6.54, 7.458, 18.947], [9.117, 5.727, 23.412], [8.452, 5.452, 15.064], [7.031, 3.868, 18.55], [7.749, 2.234, 19.722], [3.796, 10.506, 14.913], [8.215, 5.472, 19.524], [2.343, 9.167, 19.732], [4.922, 6.766, 19.67], [4.058, 1.49, 16.432], [9.16, 7.47, 21.452], [3.866, 9.223, 23.402], [9.16, 0.471, 21.453], [1.058, 2.226, 23.457], [10.207, 4.749, 18.379], [3.858, 2.025, 18.338], [1.932, 7.566, 18.626], [6.632, 0.478, 21.644], [3.907, 3.973, 21.446], [1.379, 3.976, 21.641], [5.16, 7.476, 23.031], [6.516, 5.394, 16.919], [7.748, 9.227, 21.937], [2.494, 2.227, 21.929], [8.281, 9.334, 19.787], [6.306, 2.226, 23.458], [6.158, 2.609, 17.209], [3.431, 4.972, 17.284], [10.596, 6.718, 18.92], [5.159, 0.475, 23.03], [10.412, 3.975, 23.035], [10.47, 5.655, 14.57], [2.258, 2.352, 19.997], [1.381, 7.475, 21.643], [6.633, 7.477, 21.646], [3.319, 3.885, 19.148], [5.16, 3.975, 23.03], [6.306, 5.725, 23.458], [8.46, 0.414, 17.36], [5.347, 9.262, 14.952], [2.755, 10.591, 17.152], [7.746, 2.227, 21.936], [3.865, 2.224, 23.4], [3.867, 5.727, 23.401], [1.06, 5.724, 23.456], [10.412, 7.475, 23.035], [5.82, 0.052, 16.416], [8.525, 7.459, 19.13], [3.909, 7.471, 21.445], [3.947, 7.388, 18.092], [0.355, 0.646, 18.823], [9.157, 3.974, 21.453], [7.747, 5.726, 21.938], [6.306, 9.228, 23.457], [2.287, 0.622, 19.047], [1.442, 3.818, 18.227], [9.952, 9.194, 15.769], [1.993, 4.26, 16.448], [2.423, 8.35, 12.719], [5.27, 4.834, 19.287], [3.799, 8.025, 15.535], [8.768, 3.676, 17.651], [3.331, 4.721, 13.844], [7.093, 1.211, 16.671], [2.563, 9.373, 15.781], [1.311, 9.804, 14.498], [1.416, 8.42, 16.912], [2.774, 2.785, 15.823], [7.249, 1.836, 15.018], [6.73, 8.804, 12.285], [6.793, 10.189, 13.46], [6.325, 7.565, 15.581], [3.716, 6.067, 12.859], [4.814, 4.86, 14.869], [7.651, 6.572, 16.18], [6.859, 4.055, 14.533]]}, "run_times": ["melt and quench of 2 cells with the learned potential PET-MAD, 64 runs (164 atoms): 2,095 to 5,584 s each on 4 vCPUs (AMD EPYC, Intel Xeon).", "r²SCAN relaxation in VASP, 128 runs (164 atoms): 663 to 18,390 s each on 16 vCPUs (AMD EPYC, Intel Xeon).", "HSE06 single point in VASP, 4 runs (164 atoms): 1,049 to 1,639 s each on 16 vCPUs (AMD EPYC, Intel Xeon)."]}